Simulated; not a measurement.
{"material": "amorphous Si₀.₉Ge₀.₁O₂ on Si", "family": "amorphous insulators on silicon, germanium and other cubic channels", "design": {"channel": "Si", "host": "Si", "guest": "Ge", "share": 0.1, "nitrogen": 0}, "what": "one cell of amorphous Si₀.₉Ge₀.₁O₂", "formula": "Ge4O78Si35", "method": "Quenched from the melt with the learned potential PET-MAD, which also gave the vibrations, and relaxed with its cell in r²SCAN (our DFT code). The gap with vibrations is from one snapshot, so its difference from the gap at rest is noisy. A gap is at Γ. It passes over one filled level for every 20 anions, and up to as many empty ones that are spread over fewer than ten atoms. The optical permittivity is from r²SCAN in VASP.", "check_against_measurements": {"summary": "This method failed its check, against internal photoemission from one group on 12 channels and photoemission from seven groups on silicon. Between channels, a change in the insulator's conduction edge over the channel's valence edge was 0.68 eV off (root mean square), where 0.5 was allowed and predicting no change gives 0.70. A change of insulator was 0.69 eV off for electrons, against 0.64, and 0.87 for holes, against 0.92. Without silica, both were about twice as far off as predicting no change. Against internal photoemission, the conduction edges of insulators other than silica lay 0.5 eV too low on silicon, on average, and 0.5 eV too high on germanium. Barriers for holes were 0.7 eV too high on average, and Al₂O₃'s and HfO₂'s on silicon 0.9 to 2.3 eV too high. Nine of the alloy channels weren't compared, SiGe among them. The channel's gap, which the barrier for electrons subtracts, is unchecked, as are the density, the permittivity and the bonds.", "properties": {}}, "caveats": ["By our own rule, a cell is partly crystallised if its cations' strongest Bragg peak is over half a perfect crystal's. Glassy ones have 0.15 to 0.4 of it, and some lie between.", "The hybrid's gaps of these glasses can miss those of real films by about 2 eV either way. Silica's is 9.9 eV against a measured 8.9 (Afanas'ev and Stesmans, 2000)."], "quench_ps": 13.8, "partly_crystallised": false, "density_g_cm3": 2.369, "optical_permittivity_zz": 2.168, "gap_ev": {"r2scan": 4.912, "hse06": 6.119, "dielectric_dependent_pbe0": 9.171, "dielectric_dependent_pbe0_with_vibrations": 9.125}, "cations": {"Ge": {"anions_around": 4.25, "median_bond_angstrom": 1.758}, "Si": {"anions_around": 4.0, "median_bond_angstrom": 1.621}}, "largest_force_left_ev_angstrom": 0.046, "structure_from_learned_potential": {"lattice_angstrom": [[12.173, 0.0, 0.0], [0.0, 12.173, 0.0], [0.0, 0.0, 12.173]], "sites_fractional": [["O", 0.8772, 0.8517, 0.7006], ["O", 0.0155, 0.2947, 0.0041], ["O", 0.4581, 0.7642, 0.7283], ["O", 0.3522, 0.1185, 0.7644], ["Si", 0.1655, 0.8264, 0.8807], ["Si", 0.6186, 0.0505, 0.8137], ["Si", 0.626, 0.4688, 0.6874], ["Si", 0.6618, 0.4489, 0.2417], ["O", 0.7878, 0.1916, 0.335], ["O", 0.9142, 0.6419, 0.7787], ["O", 0.1386, 0.0816, 0.7625], ["Si", 0.4401, 0.1903, 0.0309], ["O", 0.5186, 0.8879, 0.5637], ["O", 0.7273, 0.7854, 0.0795], ["Si", 0.7561, 0.4034, 0.0089], ["Si", 0.6317, 0.0359, 0.0651], ["Si", 0.4443, 0.6348, 0.7045], ["O", 0.0789, 0.7217, 0.4001], ["O", 0.0046, 0.7332, 0.5961], ["Si", 0.884, 0.0138, 0.1415], ["O", 0.8941, 0.8356, 0.4282], ["Si", 0.7418, 0.1309, 0.4461], ["O", 0.622, 0.0047, 0.9377], ["Si", 0.319, 0.522, 0.2421], ["O", 0.5843, 0.9387, 0.143], ["O", 0.299, 0.5145, 0.1112], ["Si", 0.8581, 0.3058, 0.3246], ["O", 0.3937, 0.2555, 0.1393], ["O", 0.4079, 0.6101, 0.2779], ["O", 0.6804, 0.4324, 0.5723], ["O", 0.1653, 0.1431, 0.962], ["O", 0.5604, 0.1463, 0.0795], ["O", 0.7891, 0.8648, 0.8906], ["Si", 0.8097, 0.4744, 0.5927], ["O", 0.2215, 0.7619, 0.6001], ["O", 0.0903, 0.9099, 0.4926], ["O", 0.2167, 0.3463, 0.993], ["O", 0.5544, 0.3789, 0.7506], ["O", 0.8147, 0.174, 0.5484], ["Si", 0.4884, 0.1279, 0.4378], ["Si", 0.7857, 0.7583, 0.9667], ["Si", 0.5694, 0.2991, 0.8577], ["O", 0.0849, 0.4885, 0.0975], ["Si", 0.8148, 0.9137, 0.3555], ["O", 0.3682, 0.6103, 0.5964], ["O", 0.1981, 0.5782, 0.2854], ["O", 0.5573, 0.7342, 0.1877], ["O", 0.7249, 0.8432, 0.2856], ["Si", 0.1108, 0.5952, 0.3973], ["O", 0.6145, 0.1597, 0.4646], ["Si", 0.2025, 0.4698, 0.031], ["Si", 0.4379, 0.3062, 0.2535], ["O", 0.6187, 0.5625, 0.3], ["O", 0.911, 0.7195, 0.9936], ["O", 0.9512, 0.123, 0.1119], ["O", 0.3478, 0.4025, 0.2898], ["O", 0.441, 0.2151, 0.3488], ["O", 0.1881, 0.5837, 0.7144], ["Si", 0.7677, 0.89, 0.7617], ["Ge", 0.0594, 0.5803, 0.1991], ["O", 0.9438, 0.9075, 0.0876], ["Si", 0.1257, 0.2648, 0.9356], ["O", 0.5577, 0.365, 0.2405], ["Si", 0.5401, 0.8617, 0.6903], ["O", 0.7355, 0.0186, 0.7545], ["O", 0.2381, 0.9338, 0.8813], ["O", 0.1143, 0.8053, 0.0031], ["O", 0.2559, 0.7328, 0.8587], ["Si", 0.0098, 0.8023, 0.4825], ["O", 0.9325, 0.3127, 0.4356], ["O", 0.761, 0.0394, 0.0987], ["O", 0.8876, 0.9859, 0.2712], ["Si", 0.2549, 0.6061, 0.8279], ["Si", 0.8168, 0.5724, 0.8395], ["O", 0.8403, 0.4807, 0.9346], ["O", 0.8778, 0.3677, 0.6337], ["Ge", 0.2279, 0.8857, 0.5277], ["O", 0.5621, 0.5825, 0.6814], ["O", 0.4211, 0.1413, 0.5514], ["O", 0.1775, 0.5587, 0.5029], ["O", 0.8616, 0.5695, 0.5303], ["O", 0.9416, 0.3073, 0.2199], ["Si", 0.649, 0.8283, 0.1763], ["Si", 0.9324, 0.2533, 0.0974], ["Si", 0.9659, 0.7542, 0.7212], ["Ge", 0.2571, 0.0751, 0.87], ["Si", 0.1205, 0.197, 0.7024], ["Si", 0.5293, 0.6615, 0.294], ["O", 0.4839, 0.0049, 0.3808], ["O", 0.5245, 0.9773, 0.7541], ["O", 0.3198, 0.8526, 0.4208], ["O", 0.0115, 0.5341, 0.3272], ["Si", 0.3196, 0.1162, 0.6349], ["O", 0.022, 0.7137, 0.1732], ["O", 0.7043, 0.4687, 0.1146], ["Si", 0.9992, 0.7904, 0.0631], ["O", 0.3691, 0.0944, 0.9774], ["O", 0.193, 0.5425, 0.9232], ["O", 0.3832, 0.5745, 0.8074], ["O", 0.0637, 0.8047, 0.7957], ["O", 0.813, 0.292, 0.0531], ["Ge", 0.4621, 0.8732, 0.4354], ["O", 0.7321, 0.6577, 0.8973], ["O", 0.2825, 0.991, 0.6018], ["O", 0.7521, 0.9985, 0.4355], ["O", 0.2257, 0.2108, 0.6178], ["Si", 0.2364, 0.631, 0.6002], ["O", 0.7528, 0.5071, 0.7368], ["O", 0.5249, 0.749, 0.3947], ["Si", 0.9133, 0.263, 0.5601], ["O", 0.0153, 0.2076, 0.621], ["O", 0.4656, 0.2853, 0.9375], ["O", 0.114, 0.2892, 0.8037], ["O", 0.6652, 0.82, 0.7128], ["O", 0.7666, 0.4028, 0.3101], ["O", 0.6629, 0.3641, 0.9252], ["O", 0.6066, 0.1813, 0.8097]]}, "structure_after_r2scan": {"lattice_angstrom": [[12.032, -0.243, -0.188], [-0.243, 12.179, 0.059], [-0.188, 0.059, 12.067]], "sites_fractional": [["O", 0.8685, 0.8639, 0.7002], ["O", 0.0348, 0.2982, 0.0082], ["O", 0.4456, 0.761, 0.6799], ["O", 0.3542, 0.1072, 0.7612], ["Si", 0.1615, 0.8382, 0.8921], ["Si", 0.6096, 0.0474, 0.8102], ["Si", 0.6223, 0.4755, 0.6713], ["Si", 0.6721, 0.4551, 0.2347], ["O", 0.7785, 0.1968, 0.3315], ["O", 0.9176, 0.657, 0.7827], ["O", 0.1377, 0.085, 0.7788], ["Si", 0.4569, 0.1943, 0.0282], ["O", 0.545, 0.9067, 0.5557], ["O", 0.6929, 0.7779, 0.0626], ["Si", 0.7682, 0.4014, 0.002], ["Si", 0.6386, 0.0392, 0.063], ["Si", 0.4279, 0.6291, 0.685], ["O", 0.0106, 0.6916, 0.4084], ["O", 0.9935, 0.749, 0.6014], ["Si", 0.8956, 0.0108, 0.1406], ["O", 0.8797, 0.8522, 0.4378], ["Si", 0.7321, 0.1285, 0.4386], ["O", 0.6189, 0.0057, 0.936], ["Si", 0.3266, 0.5206, 0.257], ["O", 0.5819, 0.9452, 0.1415], ["O", 0.3206, 0.528, 0.1225], ["Si", 0.8611, 0.306, 0.3221], ["O", 0.4062, 0.2576, 0.1315], ["O", 0.4288, 0.5909, 0.3114], ["O", 0.6826, 0.4468, 0.5561], ["O", 0.2026, 0.1741, 0.9671], ["O", 0.5814, 0.1562, 0.0767], ["O", 0.7963, 0.8615, 0.8953], ["Si", 0.8133, 0.4631, 0.597], ["O", 0.2088, 0.7449, 0.5884], ["O", 0.0992, 0.8891, 0.4586], ["O", 0.2277, 0.3839, 0.9796], ["O", 0.5616, 0.3779, 0.7364], ["O", 0.8143, 0.1583, 0.5439], ["Si", 0.4826, 0.1224, 0.4318], ["Si", 0.7777, 0.7533, 0.9703], ["Si", 0.576, 0.297, 0.8456], ["O", 0.1003, 0.4992, 0.1137], ["Si", 0.8085, 0.9198, 0.3473], ["O", 0.3371, 0.5821, 0.5923], ["O", 0.2154, 0.576, 0.301], ["O", 0.5377, 0.7411, 0.1941], ["O", 0.7309, 0.8396, 0.2675], ["Si", 0.0056, 0.5657, 0.4505], ["O", 0.6089, 0.1597, 0.469], ["Si", 0.2138, 0.4967, 0.0422], ["Si", 0.441, 0.3088, 0.251], ["O", 0.643, 0.5753, 0.2858], ["O", 0.8955, 0.7127, 0.0205], ["O", 0.9633, 0.1211, 0.1048], ["O", 0.347, 0.393, 0.2881], ["O", 0.4417, 0.212, 0.3423], ["O", 0.1739, 0.5895, 0.7313], ["Si", 0.7622, 0.8916, 0.7681], ["Ge", 0.0848, 0.5784, 0.2314], ["O", 0.9546, 0.9007, 0.1014], ["Si", 0.1447, 0.2851, 0.935], ["O", 0.5621, 0.3747, 0.244], ["Si", 0.5387, 0.86, 0.6799], ["O", 0.7277, 0.0177, 0.7556], ["O", 0.2235, 0.9505, 0.9233], ["O", 0.1072, 0.7881, 0.0043], ["O", 0.2566, 0.7626, 0.8447], ["Si", 0.9957, 0.8022, 0.4776], ["O", 0.9302, 0.3122, 0.4418], ["O", 0.7707, 0.0308, 0.092], ["O", 0.8919, 0.9957, 0.274], ["Si", 0.2551, 0.6317, 0.8341], ["Si", 0.8223, 0.5791, 0.8378], ["O", 0.8509, 0.4843, 0.9274], ["O", 0.8659, 0.3521, 0.639], ["Ge", 0.2319, 0.8677, 0.5181], ["O", 0.5481, 0.5792, 0.6631], ["O", 0.4098, 0.1254, 0.542], ["O", 0.1165, 0.5441, 0.5264], ["O", 0.8931, 0.5381, 0.5228], ["O", 0.9486, 0.297, 0.2235], ["Si", 0.6366, 0.8291, 0.1676], ["Si", 0.9472, 0.2521, 0.096], ["Si", 0.9623, 0.7753, 0.7259], ["Ge", 0.2664, 0.0812, 0.8789], ["Si", 0.1235, 0.1955, 0.7085], ["Si", 0.5424, 0.6612, 0.3012], ["O", 0.4807, 0.0028, 0.3693], ["O", 0.5145, 0.9662, 0.7532], ["O", 0.3354, 0.8366, 0.4265], ["O", 0.0021, 0.5067, 0.3296], ["Si", 0.3133, 0.1016, 0.6318], ["O", 0.0367, 0.707, 0.1901], ["O", 0.7123, 0.4636, 0.1048], ["Si", 0.0013, 0.7789, 0.0809], ["O", 0.3916, 0.0908, 0.9747], ["O", 0.2059, 0.5874, 0.9468], ["O", 0.3809, 0.5961, 0.806], ["O", 0.0598, 0.8322, 0.7995], ["O", 0.8287, 0.2933, 0.046], ["Ge", 0.4781, 0.8714, 0.4316], ["O", 0.7295, 0.6527, 0.8905], ["O", 0.2663, 0.9758, 0.6046], ["O", 0.7301, 0.9988, 0.4133], ["O", 0.2227, 0.198, 0.6172], ["Si", 0.2063, 0.6138, 0.6034], ["O", 0.7599, 0.5171, 0.7211], ["O", 0.5494, 0.7506, 0.4028], ["Si", 0.9104, 0.2525, 0.5626], ["O", 0.0126, 0.2036, 0.6289], ["O", 0.4757, 0.2883, 0.9296], ["O", 0.1234, 0.296, 0.8001], ["O", 0.6571, 0.8137, 0.7241], ["O", 0.7779, 0.408, 0.3054], ["O", 0.6788, 0.3588, 0.9096], ["O", 0.6007, 0.1781, 0.7972]]}, "run_times": ["r²SCAN and HSE06 on the channel's crystal in our DFT code (8 atoms): 26 s on 16 vCPUs (Intel Xeon).", "melt, quench and vibrations of the glass with PET-MAD, 6 runs (117 atoms): 914 to 1,904 s each on 4 vCPUs (AMD EPYC, Intel Xeon).", "r²SCAN relaxation of the glass in our DFT code, 6 runs (117 atoms): 102 to 720 s each on 16 vCPUs (AMD EPYC, Intel Xeon).", "levels of the glass in our DFT code, once with HSE06 and twice with dielectric-dependent PBE0, 6 runs (117 atoms): 226 to 558 s each on 16 vCPUs (AMD EPYC, Intel Xeon).", "melt and quench of the insulator on the channel with PET-MAD, 10 runs (230 atoms): 551 to 1,317 s each on 16 vCPUs (AMD EPYC, Intel Xeon).", "r²SCAN relaxation of the stack in our DFT code, 10 runs (230 atoms): 90 to 195 s each on 16 vCPUs (AMD EPYC, Intel Xeon)."]}